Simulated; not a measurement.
{"formula": "Y2IrPtC", "space_group": "P4/mmm", "property": "relaxed structure and formation energy", "method": {"name": "r²SCAN", "program": "our DFT code", "known_error": "On alloys and other crystals with few anions or none in our tests, it missed measured formation enthalpies by 0.05 eV per atom and volumes by 1.5% on average. Its competing phases and elements may have used any of our builds. Put on one zero, their energies agreed within 0.13 meV per atom in nine of ten, but about one magnetic run in fifty ended in another state."}, "notes": ["A learned potential took the relaxation's first steps, and DFT finished it. No distortion of lower symmetry was looked for, except any that an order of spins or orbitals brings, so the crystal may be unstable against one.", "The values with spin–orbit coupling rest on a further run, with no atom moved. All the others leave it out. In our tests on six compounds, our DFT code and VASP differed by 0.01 eV per atom on average in the coupling's effect on the formation energy.", "The hull is built from a list of measured and predicted phases of these elements, in the same method. Most of those were relaxed by a learned potential and then loosely by DFT, which in a few left the potential's cell as it was.", "In our tests the cohesive energies of 22 transition metals missed by 0.4 eV per atom on average, and a compound carries its elements' errors in proportion.", "The states at the Fermi level are averaged over about 0.1 eV.", "Our list of phases has no other structure of this formula, so none was compared."], "values": {"formation_energy_eV_per_atom": -0.855, "energy_above_hull_meV_per_atom": 71, "cohesive_energy_eV_per_atom": 6.59, "band_gap_eV": 0.0, "states_at_fermi_level_per_eV_per_atom": 0.37, "unenhanced_sommerfeld_coefficient_mJ_per_K2_per_mol_of_atoms": 0.86, "density_g_per_cm3": 10.21, "volume_Å3_per_atom": 18.77, "magnetic_order": "none", "formation_energy_with_spin_orbit_eV_per_atom": -0.834, "band_gap_with_spin_orbit_eV": 0.0, "states_at_fermi_level_with_spin_orbit_per_eV_per_atom": 0.38, "dimensions_of_bonding": 3, "is_polar": false, "nearest_neighbours_Å": {"Ir–C": 1.9, "Y–C": 2.49, "Y–Pt": 3.13}, "neighbours": {"Y": "2 C at 2.49 Å (180° apart), 4 Ir at 3.13 Å, 4 Pt at 3.13 Å and 4 Y at 3.52 Å", "Ir": "2 C at 1.90 Å (180° apart), 8 Y at 3.13 Å and 4 Pt at 3.52 Å", "Pt": "8 Y at 3.13 Å and 4 Ir at 3.52 Å", "C": "2 Ir at 1.90 Å (180° apart) and 4 Y at 2.49 Å [CIr₂Y₄ octahedron]"}, "shortest_distances_of_other_pairs_Å": {"Ir–Ir": 3.8, "Pt–Pt": 3.8}, "lowest_mixture_of_other_formulas": [{"formula": "YPt", "space_group": "Pnma", "share_of_atoms": 0.4, "formation_energy_eV_per_atom": -1.351, "structure_is_from": "the Materials Project"}, {"formula": "YIr2", "space_group": "Fd-3m", "share_of_atoms": 0.3, "formation_energy_eV_per_atom": -0.872, "structure_is_from": "the Materials Project"}, {"formula": "Y4C7", "space_group": "P2_1/c", "share_of_atoms": 0.275, "formation_energy_eV_per_atom": -0.451, "structure_is_from": "the Materials Project"}, {"formula": "C", "share_of_atoms": 0.025}], "energy_above_that_mixture_meV_per_atom": 71}, "structure": {"cell": {"a": 4.972, "c": 3.796}, "sites": [["Y", "2e", 0, 0.5, 0.5], ["Ir", "1a", 0, 0, 0], ["Pt", "1c", 0.5, 0.5, 0], ["C", "1b", 0, 0, 0.5]], "relaxed_in": "r²SCAN", "before_relaxation": {"source": "a calculated one from the Alexandria database", "space_group": "P4/mmm", "cell": {"a": 4.996, "c": 3.825}, "sites": [["Y", "2e", 0, 0.5, 0.5], ["Ir", "1a", 0, 0, 0], ["Pt", "1c", 0.5, 0.5, 0], ["C", "1b", 0, 0, 0.5]]}}, "notes_on_the_results": {"notes": ["The formation energy is relative to hcp Y (ferromagnetic in r²SCAN, unlike the real metal; the moments lower that metal by about 40 meV per Y atom), fcc Ir, fcc Pt and graphite.", "No lower state came from starting with parallel or opposed spins."]}, "run_times": {"relaxation_and_ground_state": ["The learned potential PET-MAD, first guess at the structure, which DFT may not use (5 atoms): 13 s on 4 vCPUs (AMD EPYC).", "Our DFT code, r²SCAN single point, 13 runs: from 5 s (5 atoms, 350 k-points, light settings) to 22 s (10 atoms, 192 k-points, spin-polarised, light settings) on 4 vCPUs (AMD EPYC), summing to 2.5 min.", "Our DFT code, r²SCAN relaxation, 2 runs (5 atoms): 12 s (882 k-points, 4 steps) and 13 s (384 k-points, 5 steps) on 4 vCPUs (AMD EPYC).", "Our DFT code, r²SCAN single point with band energies (5 atoms, 448 k-points, bands at 228 k-points): 15 s on 4 vCPUs (AMD EPYC).", "Our DFT code, r²SCAN single point with density of states (5 atoms, 250 k-points, 2,000-point k-mesh for the density of states): 12 s on 4 vCPUs (AMD EPYC).", "Our DFT code, r²SCAN+SOC single point with density of states (5 atoms, 250 k-points, 2,000-point k-mesh for the density of states): 13 s on 16 vCPUs (AMD EPYC).", "Together these used 18 vCPU-minutes."]}}